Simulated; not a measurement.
{"formula": "ZnSnSbAs", "space_group": "Cc", "property": "point defect", "of": {"defect": "Pr on Zn's site"}, "method": {"name": "HSE06 supercell at one k-point, with the atoms held where r²SCAN+rVV10 left them after a search in PBEsol, and corrected for its size, with the 4f electrons of Pr held in the core, as many as Pr³⁺ has", "program": "VASP 6.6.1, with our DFT code for the band gap and the permittivities, and pydefect 0.10.1 for the correction", "known_error": "This sort of defect wasn't checked systematically, but donors' levels deeper than 0.1 eV were 0.3 eV from measured ones on average, and anion vacancies' 0.5 eV; any level at which the 4f shell of Pr gains or loses an electron is missing, and so is any charge that needs one."}, "notes": ["The 4f electrons of Pr are held in the core, so any band edge, level or trapping that they would bring is left out.", "A shallow level's depth isn't the hybrid's own, since the model takes its mass and permittivity from the study in r²SCAN.", "The remaining notes are on the crystal's structure and ground state.", "The ground state's two gaps alone don't show whether spin–orbit coupling has inverted the bands.", "With spin–orbit coupling a gap in r²SCAN+rVV10 is usually too narrow, unless the bands are inverted, so it needn't be nearer the real one than the gap without."], "caution": "Some of these results are doubtful; see the notes after them.", "values": {"host_band_gap_eV": 0.51, "stable_charges": [1, 0], "transition_levels": [{"charges": "+1/0", "above_valence_band_eV": 0.51, "below_conduction_band_eV": 0.0, "kind": "shallow donor"}]}, "structure": {"cell": {"a": 8.575, "b": 8.574, "c": 7.418, "beta": 125.18}, "sites": [["Zn", "4a", 0, 0.1393, 0], ["Sn", "4a", 0.025, 0.3851, 0.5], ["Sb", "4a", 0.1249, 0.1114, 0.7507], ["As", "4a", 0.1498, 0.3632, 0.2494]], "relaxed_in": "r²SCAN+rVV10", "starting_structure": "a calculated one from the Open Quantum Materials Database"}, "ground_state": {"method": "r²SCAN+rVV10", "program": "our DFT code", "energy_above_hull_meV_per_atom": 12, "magnetic_order": "none"}, "notes_on_the_results": {"notes": ["Charges from +1 to −1 were calculated, in a supercell of 48 atoms whose images lie 11.3 Å apart. There, at one mean-value k-point, away from Γ, VASP relaxed 13 defect structures with PBEsol, and then, with r²SCAN+rVV10, the best at each charge that the defect held. A relaxation stops, often at its first step in the second functional, once it is predicted to gain under 4 meV more in the first or 8 meV in the second, and that gain is counted. One that runs out of steps may have up to 50 meV left. The size correction (after Kumagai and Oba) uses a static permittivity of 14.4 to 17.0 by axis, from our DFT code's perturbation theory with r²SCAN. That functional gives this crystal a direct gap of only 0.19 eV, so the permittivity is a rough one, from a coarse k-mesh that avoids the points of high symmetry.", "VASP then ran HSE06 on three of the defect's structures and on the perfect cell, with the atoms held. Those are the states that were stable in r²SCAN or might become so, and the hybrid hasn't tested any other charge. The valence-band top is the perfect cell's highest level, moved by r²SCAN's step from its k-point to the true top, and the gap of 0.5 eV is HSE06's by our DFT code. These values leave out spin–orbit coupling, which narrows the ground state's gap by 0.11 eV.", "As the Fermi level rises through the gap, the defect's charge goes from +1 to 0. (+1/0) is shallow: no deeper state of its electron was found, and a hydrogen-like model with a calculated band mass of 0.054 free-electron masses binds it by under 0.01 eV. No negative state was found to be stable in the gap (though the crossing (+1/−1) lies only 0.39 eV inside the conduction band).", "Counting from the valence-band top, the study from r²SCAN+rVV10's energies, in the same gap, has (+1/0) shallow, under 0.01 eV from the conduction-band bottom by a hydrogen-like model.", "At a charge of +1, it has 2 As at 2.83 Å, 2 Sb at 2.96 to 3.41 Å and 2 Sn at 3.37 to 3.44 Å, where Zn had 2 As at 2.46 Å and 2 Sb at 2.63 Å, and lies 1.2 Å off the site.", "With so narrow a gap in r²SCAN the bands are far from parabolic, so the band mass is rough, and so is a shallow level's depth. Only the nearest neighbours are listed, so longer bonds may be left out.", "The remaining notes are on the crystal's structure and ground state.", "In r²SCAN+rVV10, a gap as narrow as this crystal's is often half the real one, or less."]}, "run_times": {"this_property": ["Our DFT code, r²SCAN single point, 2 runs (8 atoms): 11 s (45 k-points) and 29 s (180 k-points) on 4 vCPUs (AMD EPYC).", "Our DFT code, r²SCAN single point with band energies (8 atoms, 5×5×5 k-mesh, bands at 194 k-points): 17 s on 16 vCPUs (AMD EPYC).", "Our DFT code, r²SCAN single point with band energies, 2 runs (8 atoms, 5×5×5 k-mesh): 19 s (bands at 5 k-points) and 26 s (bands at 20 k-points) on 4 vCPUs (AMD EPYC).", "Our DFT code, HSE06 single point with band energies, 2 runs (8 atoms, 75 k-points): 2.2 min (bands at 3 k-points) and 3.0 min (bands at 5 k-points) on 16 vCPUs (AMD EPYC).", "Our DFT code, r²SCAN single point with band energies (8 atoms, 75 k-points, bands at 4 k-points): 13 s on 4 vCPUs (AMD EPYC).", "Our DFT code, r²SCAN DFPT permittivity and Born charges with their ground state (8 atoms, 36 k-points): 1.9 min on 16 vCPUs (AMD EPYC).", "Our DFT code, r²SCAN DFPT Γ-point phonons with their ground state (8 atoms, 36 k-points): 28 s on 16 vCPUs (AMD EPYC).", "pydefect, finite-size charge corrections, 14 runs: 2 to 3 s each on 4 vCPUs (AMD EPYC), summing to 29 s.", "Its runs, timed or not, include those on the perfect crystal, and the semilocal search for the defect's structures."]}}